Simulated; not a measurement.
{"formula": "YbTl3", "space_group": "Pm-3m", "property": "orbital make-up of the electronic states", "method": {"name": "r²SCAN, with Löwdin's projections of the states", "program": "our DFT code", "known_error": "In our tests on 61 crystals, our DFT code and VASP agreed within 0.05 eV on a centre and 1 point on a share nine times in ten, but another choice of orbitals often changes a share by 10 to 60% of itself, and typically moves a centre by 0.1 eV, or by 0.3 for an early metal's d and 0.7 for a metal's p."}, "notes": ["Our DFT code projects the states on free atoms' orbitals, made orthogonal by Löwdin's method, and our own script averages over energy, so counts and shares are approximate.", "A shell's centre is the mean energy of the middle 80% of its filled states, over all its element's atoms, and its marks are the means around their 10% and 90% points. Its count includes its share of the bonds, so a formally empty shell has one too.", "Energies are from the Fermi level, and states are counted down to −12 eV, or −17 for Yb 5d, Tl 6s and Tl 6p. A shell may have gaps between its marks, so its centre is a mean and needn't be a level. Weight in a distant band can pull a mark far out, and the centre too.", "Densities of states are of both spins, and are converged to about 5%, except beside narrow peaks and in dips. Those at the Fermi level are averaged over about 0.1 eV, so beside a steep edge they take in its tail.", "The rest of the states lies in shells that aren't named, such as most elements' outer s, or in no orbital, as between the atoms. Most metals' empty p shells aren't projected on, so their neighbours' counts and shares take in part of that weight.", "The d shell of Yb is wide enough to take in part of the neighbours' states, so its weight in the filled states and at the Fermi level can be too high.", "These states are calculated without spin–orbit coupling, which would split Tl 6p and Yb 4f.", "The remaining notes are on the crystal's structure and ground state.", "r²SCAN binds trivalent Yb too weakly, by about 0.6 eV for each Yb atom beyond its usual error, and divalent YbCl₂ by 0.4, in our tests against measurement. It also puts Yb's filled 4f levels too high, which narrows the gap of a compound of divalent Yb or closes it."], "caution": "The crystal's structure or ground state is in some doubt; see the notes after the results.", "values": {"filled_shells": {"Yb 5d": {"electrons_per_atom": 1.8, "centre_eV": -3.58, "lower_mark_eV": -9.0, "upper_mark_eV": -0.3}, "Yb 4f": {"electrons_per_atom": 13.8, "centre_eV": -0.45, "lower_mark_eV": -0.5, "upper_mark_eV": -0.4}, "Tl 6s": {"electrons_per_atom": 1.3, "centre_eV": -6.26, "lower_mark_eV": -9.1, "upper_mark_eV": -3.0}, "Tl 6p": {"electrons_per_atom": 1.7, "centre_eV": -2.72, "lower_mark_eV": -8.0, "upper_mark_eV": -0.4}}, "states_at_the_fermi_level_per_eV_per_atom": 0.65, "mean_states_per_eV_per_atom_in_ranges_from_the_fermi_level": {"−1.5 to 0 eV": 2.81, "−0.3 to 0 eV": 0.88, "0 to 0.3 eV": 0.65, "0 to 1.5 eV": 0.49}, "shares_at_the_fermi_level_percent": {"Tl 6p": 41, "Yb 4f": 26, "Yb 5d": 22, "Tl 6s": 8, "the rest": 3}, "states_at_the_fermi_level_per_eV_per_atom_of_its_element": {"Yb 5d": 0.57, "Yb 4f": 0.67, "Tl 6s": 0.071, "Tl 6p": 0.36}}, "structure": {"cell": {"a": 4.766}, "sites": [["Yb", "1a", 0, 0, 0], ["Tl", "3c", 0, 0.5, 0.5]], "relaxed_in": "r²SCAN", "starting_structure": "a calculated one from the Materials Project"}, "ground_state": {"method": "r²SCAN", "program": "our DFT code", "energy_above_hull_meV_per_atom": 0, "magnetic_order": "none"}, "notes_on_the_results": {"notes": ["Within 1.5 eV of the Fermi level the density of states, per eV and atom and averaged over about 0.1 eV, is highest (16.25) at −0.45 eV. It stays above half of that from −0.53 to −0.38 eV. Within 1.5 eV of the Fermi level it is lowest (0.18) at the upper end of that range.", "The remaining notes are on the crystal's structure and ground state.", "Learned potentials relaxed some other structures of this formula and put them higher, and DFT didn't calculate them, so one may still be lower.", "Spin–orbit coupling takes the ground state's density of states at the Fermi level from 0.65 to 0.79 per eV per atom."]}, "run_times": {"this_property": ["Our DFT code, r²SCAN single point with density of states (4 atoms, 8×8×8 k-mesh, 14×14×14 k-mesh for the density of states): 15 s on 4 vCPUs (AMD EPYC)."]}}